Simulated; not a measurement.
{"subject": "A step of wet etching: the Si–O bond of Si(CH₃)(OH)₂–OSi(OH)₃, attacked in water by two HF, with 3 further water molecules", "context": "The cluster is a free molecule that stands for one site of a low-k organosilicate, with no lattice to hold it. The etchant is met in concentrated HF. Clusters and etchants are crossed systematically, so this needn't be a workable etch, and one step's rate isn't a film's etch rate.", "cluster_smiles": "C[Si:1](O)(O)[O:2][Si](O)(O)O", "etchant_smiles": "[FH:3].F", "numbered_atoms": "1 is the centre, 2 leaves it, and 3 or an atom like it attacks. Protons on N, O, S and halogens are free to move, so the names are of the starting forms.", "total_charge": 0, "method": {"search": "A learned potential (OrbMol-v2), with a correction for the solvent that we fitted to DFT, searched at random for the complexes, intermediates and saddles, with protons passing directly or by way of the other molecules. It kept only paths on which the named etchant breaks the named bond, though a water may bind the centre too, and which leave the cluster's other bonds whole. So an attack by another of the molecules, on another bond or on a capping group may be faster. Most of that search ran on a quicker network that we taught to copy the potential, which then refined the lowest. All structures are closed shells, so no path by way of radicals, or of the solid's own electrons and holes, was searched.", "structures_and_vibrations": "B3LYP-D4 in PySCF, in a C-PCM continuum of water with SMD's radii (but at least 2 Å for metals), then converged the lowest candidates, followed each saddle downhill to both its ends by relaxations in short steps, and gave the vibrations, by differences of its forces. Its basis is def2-SVP on H to F, and def2-TZVP on heavier atoms without the main groups' f functions, with diffuse functions on N, chalcogens and halogens. Every structure, vibration and energy here is from DFT or beyond. ", "energies": "Final energies are single points by PySCF, in the def2-TZVPD basis with density fitting, in SMD's continuum of water at 25 °C, with SMD18's radii for Br and I and at least 2 Å for each metal. Elements past Kr have def2's scalar-relativistic core potentials, and there is no other relativity, no spin–orbit coupling and no counterpoise correction. The second continuum is C-PCM, with 1.2 times the van der Waals radii (1.32 Å for H, and at least 2.4 Å for metals) and no surface tensions. The values in a vacuum are on the same structures. There most ions with two or more negative charges don't bind their last electrons, which only the basis holds in. CCSD(T) is a composite estimate of its basis limit in a vacuum, with ωB97M-V's solvation energy added: Hartree–Fock in quadruple zeta, MP2's correlation extrapolated from triple and quadruple zeta (both by PySCF), and Psi4's DLPNO-CCSD(T) less its local MP2 in triple zeta, with its normal cut-offs, but for a tight one on pairs and looser ones on triples. The bases are jun-cc-pV(n+d)Z for H, B to F and Al to Cl, cc-pwCVnZ for the d block, and aug-cc-pwCVnZ less its highest diffuse shell for the heavier p block, with core potentials from Cu on. The d block's outer cores and the heavier p block's d shells are correlated, and other cores are frozen. On 14 small reactions of ours, the local approximation was 0.014 eV (0.6% of their mean size) from canonical CCSD(T) on average, and at most 0.04 eV (3%), and bound every complex a little too weakly.", "charges_and_bond_orders": "Charges, Wiberg's bond orders (both in intrinsic atomic orbitals) and frontier levels are ωB97M-V's in SMD. Atoms are numbered by their lines in that point's own structure, and angles are in degrees.", "free_energies": "A free energy adds to each method's energy the zero-point and thermal terms of a rigid rotor and harmonic oscillator, with Grimme's free-rotor entropy for soft modes, at 1 mol/L. Each state is the lowest arrangement that was found for it, with no symmetry number or entropy of conformers, so values are for one bond. Changes of conformer and of hydrogen bonds, the moves of protons away from an intermediate's centre or within the reactants' and products' complexes, and a metal's uptake of water are all taken to be fast.", "barriers_and_rates": "The barrier is the largest rise in free energy along the path, from the separate reactants, their complex, or any intermediate that is reached before that rise's top. B3LYP-D4, with estimated thermal terms, judges which minima off the path are so reached. But where such a minimum seemed deep enough to raise the barrier, and its way in lay within about 30 kJ/mol of that top, ωB97M-V at 25 °C settles it for all methods. Every method's barrier is along the path that is lowest by ωB97M-V, which needn't be its own lowest. Rates are Eyring's, with no tunnelling or recrossing. The continuum is that of pure water at 25 °C at every temperature, which is a rough stand-in for a hot or concentrated bath, and its own entropy is counted in the energy. Bringing molecules together costs a gas's entropy here, so a barrier from the separate reactants probably grows too fast with temperature, by roughly 15 kJ/mol in 100 K, and these rates give no reliable activation energy."}, "known_errors": "These calculations missed their check against measurements, in every method. On 31 measured rates of molecules in water, ωB97M-V's barriers are 13 kJ/mol (17%) off on average, which is over a hundredfold in rate. It orders 49 of 53 clearly different pairs of molecules' rates rightly, but its differences are about as far off as the measured ones are large. Against 19 etch rates of Si, Ge and their compounds, each taken as one site's barrier, it's 27 kJ/mol (30%) off, and orders only 16 of 21 clear pairs rightly, so it doesn't predict selectivities. Its 22 activation energies are 30 kJ/mol (51%) too low on average. No molecule tested an oxidation, fluoride's attack on Si, or any bond of Si or Ge but Si–O, and nothing tested HfO₂, ZrO₂, a low-k film or any III–V compound but AlN. For Si–O bonds, ωB97M-V's barriers are 13 kJ/mol (19%) too high on average for four methylsiloxanes with H₃O⁺ and OH⁻, but 30 (30%) too low against six etch rates of silica. In our own tests, three new searches in place of the one, with an earlier and less thorough way of following them up, moved 102 barriers by 4 kJ/mol (6%) on average, 13 of them by over 10, and by at most 26. Converging and vibrating the structures again in a triple-zeta basis on every atom moved 21 smaller cases' barriers by 1.2 kJ/mol (1.4%) on average, and by at most 4. The forces leave out the grid's response. Adding it, on a finer grid, moved 34 structures' free energies by 0.3 kJ/mol on average (0.4% of a typical barrier), and by at most 3.", "separate_reactants": {"about": "The zero of every level is the cluster alone at 1 mol/L, and the etchant together with its waters at 1 mol/L, each in the continuum. That leaves out the coming together of HF and HF from a dilute bath, whose free energy is +4 kJ/mol by ωB97M-V at 1 mol/L, from three waters round each.", "cluster": {"centre": "Si2", "centre's_charge": 1.86, "centre's_neighbours": [{"atoms": "Si2–O5", "group": "O(Si), which leaves", "length_ang": 1.644, "bond_order": 0.7, "charge": -1.02, "hydrogen_bonds_accepted": 0}, {"atoms": "Si2–C1", "group": "CH₃", "length_ang": 1.836, "bond_order": 0.81, "charge": -0.94, "angle_from_the_leaving_atom": 112}, {"atoms": "Si2–O3", "group": "OH", "length_ang": 1.657, "bond_order": 0.72, "charge": -0.9, "hydrogen_bonds_accepted": 1, "angle_from_the_leaving_atom": 102}, {"atoms": "Si2–O4", "group": "OH", "length_ang": 1.644, "bond_order": 0.77, "charge": -0.91, "hydrogen_bonds_accepted": 0, "angle_from_the_leaving_atom": 110}], "highest_filled_eV": -11.26, "lowest_empty_eV": 0.559}, "etchant_with_its_waters": {"molecules": "2 HF + 3 H₂O", "highest_filled_eV": -11.835}}, "mechanism": "associative: the centre takes a new group, and the bond breaks afterwards", "lowest_path_found": [{"point": "the reactants' complex", "molecules": "Si₂CH₈O₆ + HF₂⁻ + H₃O⁺ + 2 H₂O", "free_energy_at_25_C_kJ_per_mol": {"ωB97M-V": 18.3, "PBE0-D3(BJ)": 10.4, "r²SCAN-D4": 7.1, "LC-ωPBE-D3(BJ)": 18.5, "ωB97M-V in C-PCM": 24.1}, "energy_without_thermal_terms_by_ωB97M-V_kJ_per_mol": -58.8, "centre": "Si2", "centre's_charge": 1.85, "centre's_neighbours": [{"atoms": "Si2–O5", "group": "O(Si), which leaves", "length_ang": 1.642, "bond_order": 0.7, "charge": -1.02, "hydrogen_bonds_accepted": 0}, {"atoms": "Si2–C1", "group": "CH₃", "length_ang": 1.837, "bond_order": 0.82, "charge": -0.94, "angle_from_the_leaving_atom": 110}, {"atoms": "Si2–O3", "group": "OH", "length_ang": 1.633, "bond_order": 0.79, "charge": -0.93, "hydrogen_bonds_accepted": 0, "angle_from_the_leaving_atom": 111}, {"atoms": "Si2–O4", "group": "OH", "length_ang": 1.667, "bond_order": 0.69, "charge": -0.88, "hydrogen_bonds_accepted": 1, "angle_from_the_leaving_atom": 107}]}, {"point": "saddle 1", "what": "Between the two ends of its descents, Si2–F10 forms.", "unstable_mode_per_cm": "116i", "that_mode_mostly_changes": ["Si2–F10"], "free_energy_at_25_C_kJ_per_mol": {"ωB97M-V": 66.7, "PBE0-D3(BJ)": 68.7, "r²SCAN-D4": 62.9, "LC-ωPBE-D3(BJ)": 70.1, "ωB97M-V in C-PCM": 72.1}, "energy_without_thermal_terms_by_ωB97M-V_kJ_per_mol": -6.2, "centre": "Si2", "centre's_charge": 1.82, "centre's_neighbours": [{"atoms": "Si2–O5", "group": "O(Si), which leaves", "length_ang": 1.7, "bond_order": 0.61, "charge": -1.02, "hydrogen_bonds_accepted": 1}, {"atoms": "Si2–C1", "group": "CH₃", "length_ang": 1.851, "bond_order": 0.8, "charge": -0.93, "angle_from_the_leaving_atom": 103}, {"atoms": "Si2–O3", "group": "OH", "length_ang": 1.662, "bond_order": 0.73, "charge": -0.89, "hydrogen_bonds_accepted": 1, "angle_from_the_leaving_atom": 97}, {"atoms": "Si2–O4", "group": "OH", "length_ang": 1.675, "bond_order": 0.69, "charge": -0.85, "hydrogen_bonds_accepted": 1, "angle_from_the_leaving_atom": 96}, {"atoms": "Si2–F10", "group": "F", "length_ang": 2.237, "bond_order": 0.2, "charge": -0.65, "hydrogen_bonds_accepted": 1, "angle_from_the_leaving_atom": 172}]}, {"point": "intermediate 1", "what": "an adduct", "molecules": "Si₂CH₈O₆F⁻ + F⁻ + 2 H₃O⁺ + H₂O", "free_energy_at_25_C_kJ_per_mol": {"ωB97M-V": 60.0, "PBE0-D3(BJ)": 57.4, "r²SCAN-D4": 48.6, "LC-ωPBE-D3(BJ)": 61.3, "ωB97M-V in C-PCM": 66.7}, "energy_without_thermal_terms_by_ωB97M-V_kJ_per_mol": -21.2, "centre": "Si2", "centre's_charge": 1.83, "centre's_neighbours": [{"atoms": "Si2–O5", "group": "O(Si), which leaves", "length_ang": 1.813, "bond_order": 0.48, "charge": -1.02, "hydrogen_bonds_accepted": 1}, {"atoms": "Si2–C1", "group": "CH₃", "length_ang": 1.87, "bond_order": 0.77, "charge": -0.93, "angle_from_the_leaving_atom": 93}, {"atoms": "Si2–O3", "group": "OH", "length_ang": 1.711, "bond_order": 0.64, "charge": -0.84, "hydrogen_bonds_accepted": 1, "angle_from_the_leaving_atom": 87}, {"atoms": "Si2–O4", "group": "OH", "length_ang": 1.692, "bond_order": 0.69, "charge": -0.88, "hydrogen_bonds_accepted": 1, "angle_from_the_leaving_atom": 90}, {"atoms": "Si2–F10", "group": "F", "length_ang": 1.757, "bond_order": 0.47, "charge": -0.67, "hydrogen_bonds_accepted": 0, "angle_from_the_leaving_atom": 173}]}, {"point": "saddle 2", "what": "Between the two ends of its descents, Si2–O5 breaks, H25 moves from O12 to F11 and H28 moves from O13 to O5.", "unstable_mode_per_cm": "521i", "that_mode_mostly_changes": ["O5–H28", "O13–H28"], "free_energy_at_25_C_kJ_per_mol": {"ωB97M-V": 51.6, "PBE0-D3(BJ)": 52.2, "r²SCAN-D4": 41.4, "LC-ωPBE-D3(BJ)": 54.5, "ωB97M-V in C-PCM": 55.0}, "energy_without_thermal_terms_by_ωB97M-V_kJ_per_mol": -20.4, "note": "By ωB97M-V, with the thermal terms, it lies under a neighbouring minimum, and so is no barrier from that side.", "centre": "Si2", "centre's_charge": 1.83, "centre's_neighbours": [{"atoms": "Si2–O5", "group": "O(Si), which leaves", "length_ang": 1.901, "bond_order": 0.39, "charge": -0.94, "hydrogen_bonds_accepted": 1}, {"atoms": "Si2–C1", "group": "CH₃", "length_ang": 1.865, "bond_order": 0.78, "charge": -0.93, "angle_from_the_leaving_atom": 90}, {"atoms": "Si2–O3", "group": "OH", "length_ang": 1.694, "bond_order": 0.67, "charge": -0.86, "hydrogen_bonds_accepted": 1, "angle_from_the_leaving_atom": 86}, {"atoms": "Si2–O4", "group": "OH", "length_ang": 1.683, "bond_order": 0.69, "charge": -0.89, "hydrogen_bonds_accepted": 0, "angle_from_the_leaving_atom": 86}, {"atoms": "Si2–F10", "group": "F", "length_ang": 1.728, "bond_order": 0.49, "charge": -0.66, "hydrogen_bonds_accepted": 0, "angle_from_the_leaving_atom": 174}], "other_changing_bonds": [{"atoms": "O5–H28", "length_ang": 1.238, "bond_order": 0.38}, {"atoms": "F11–H25", "length_ang": 1.089, "bond_order": 0.46}, {"atoms": "O12–H25", "length_ang": 1.275, "bond_order": 0.36}, {"atoms": "O13–H28", "length_ang": 1.181, "bond_order": 0.45}]}, {"point": "the products' complex", "molecules": "SiCH₅O₂F + SiH₄O₄ + HF + 3 H₂O", "free_energy_at_25_C_kJ_per_mol": {"ωB97M-V": 8.5, "PBE0-D3(BJ)": 5.0, "r²SCAN-D4": 0.8, "LC-ωPBE-D3(BJ)": 14.0, "ωB97M-V in C-PCM": 10.3}, "energy_without_thermal_terms_by_ωB97M-V_kJ_per_mol": -67.2, "centre": "Si2", "centre's_charge": 1.9, "centre's_neighbours": [{"atoms": "Si2–O5", "group": "OH(Si), which leaves", "length_ang": 3.654, "bond_order": 0, "charge": -0.9, "hydrogen_bonds_accepted": 1}, {"atoms": "Si2–C1", "group": "CH₃", "length_ang": 1.835, "bond_order": 0.81, "charge": -0.95}, {"atoms": "Si2–O3", "group": "OH", "length_ang": 1.639, "bond_order": 0.76, "charge": -0.9, "hydrogen_bonds_accepted": 1}, {"atoms": "Si2–O4", "group": "OH", "length_ang": 1.632, "bond_order": 0.78, "charge": -0.93, "hydrogen_bonds_accepted": 0}, {"atoms": "Si2–F10", "group": "F", "length_ang": 1.626, "bond_order": 0.61, "charge": -0.59, "hydrogen_bonds_accepted": 0}]}], "barrier": {"at_25_C_kJ_per_mol": {"ωB97M-V": 66.7, "PBE0-D3(BJ)": 68.7, "r²SCAN-D4": 62.9, "LC-ωPBE-D3(BJ)": 70.1, "ωB97M-V in C-PCM": 72.1}, "range_over_the_methods_kJ_per_mol": 9.2, "that_range_as_percent_of_ωB97M-V's_barrier": 14, "by_ωB97M-V_it_runs": "from the separate reactants to saddle 1", "its_parts_by_ωB97M-V_kJ_per_mol": {"energy_in_a_vacuum": 10.5, "the_continuum": -16.7, "zero_point_energy": 15.2, "thermal_enthalpy": -2.6, "minus_T_times_entropy": 60.2}, "the_same_rise_by_the_structures'_B3LYP-D4_kJ_per_mol": 60.7}, "rates": [{"celsius": 25, "barrier_by_ωB97M-V_kJ_per_mol": 66.7, "log10_of_the_rate_per_second_with_1_mol_per_L_of_etchant_with_its_parts_together": {"ωB97M-V": 1.1, "PBE0-D3(BJ)": 0.8, "r²SCAN-D4": 1.8, "LC-ωPBE-D3(BJ)": 0.5, "ωB97M-V in C-PCM": 0.2}}, {"celsius": 80, "barrier_by_ωB97M-V_kJ_per_mol": 78.3, "log10_of_the_rate_per_second_with_1_mol_per_L_of_etchant_with_its_parts_together": {"ωB97M-V": 1.3, "PBE0-D3(BJ)": 1.0, "r²SCAN-D4": 1.9, "LC-ωPBE-D3(BJ)": 0.8, "ωB97M-V in C-PCM": 0.5}}], "net_reaction": {"about": "That bond's reaction with the neutral reagent, between separate molecules in the continuum with no explicit water, each at 1 mol/L but for water, which is pure. Against eight measured equilibria, ωB97M-V's net reactions are 28 kJ/mol (109%) too favourable for the four in which HF replaces a borate's OH, and 6 (47%) off on average for the rest. Against the NBS tables (Wagman et al., J. Phys. Chem. Ref. Data 11, Suppl. 2, 1982), ωB97M-V in SMD hydrates a lone HF 14 kJ/mol (43%) too weakly, and a water 4 kJ/mol (16%) too strongly, which by itself makes the side with HF too high.", "smiles": "C[Si](O)(O)O[Si](O)(O)O + F >> C[Si](O)(O)F + O[Si](O)(O)O", "free_energy_at_25_C_kJ_per_mol": {"ωB97M-V": -35.1, "PBE0-D3(BJ)": -32.9, "r²SCAN-D4": -37.4, "LC-ωPBE-D3(BJ)": -32.6, "CCSD(T)": -33.5, "ωB97M-V in C-PCM": -30.2}, "energy_without_thermal_terms_by_ωB97M-V_kJ_per_mol": -24.3}, "other_saddles_or_held_points": {"about": "These are the structures' own B3LYP-D4 energies, with no thermal terms, above the reactants' complex. None is on the paths above.", "list": [{"between": ["the products' complex", "an adduct"], "is_a_saddle": true, "energy_kJ_per_mol": 53.5, "changing_bonds_ang": ["Si–O 2.28"]}, {"between": ["the reactants' complex", "an adduct"], "is_a_saddle": true, "energy_kJ_per_mol": 54.6, "changing_bonds_ang": ["Si–F 1.89", "O–H 1.27", "O–H 1.16"]}, {"between": ["intermediate 1", "an adduct"], "is_a_saddle": true, "energy_kJ_per_mol": 89.3, "changing_bonds_ang": ["O–H 1.91", "F–H 0.96"]}]}, "starts_in_the_search": 9891, "series": ["Si–OSi(OH)₃, with OH or CH₃ on the centre, in which what changes is the number of CH₃ groups on the centre", "Si(CH₃)(OH)₂–OSi(OH)₃ with each etchant"], "structures_ang": {"the separate cluster": ["C 2.202 -0.424 -1.219", "Si 0.747 -0.861 -0.187", "O -0.533 -1.465 -1.049", "O 1.252 -1.930 0.954", "O 0.080 0.462 0.525", "Si -1.331 1.271 0.646", "O -1.255 2.757 -0.022", "O -1.730 1.491 2.215", "O -2.477 0.441 -0.173", "H 3.002 0.012 -0.599", "H 1.919 0.311 -1.988", "H 2.605 -1.317 -1.722", "H -0.440 -2.293 -1.544", "H 0.608 -2.295 1.581", "H -0.762 3.458 0.430", "H -1.741 0.724 2.807", "H -2.147 -0.343 -0.656"], "the reactants' complex": ["C 2.659 1.888 1.243", "Si 1.480 0.521 0.905", "O 1.733 -0.705 1.954", "O 1.661 -0.122 -0.623", "O -0.064 1.069 1.017", "Si -1.585 1.206 0.465", "O -1.659 0.810 -1.123", "O -2.609 0.257 1.297", "O -2.100 2.754 0.587", "F 0.221 -2.865 1.500", "F -1.971 -2.254 1.989", "O 0.513 -2.455 -0.947", "O -1.768 -1.822 -1.860", "O 0.557 1.424 -2.576", "H 2.493 2.304 2.249", "H 3.700 1.535 1.179", "H 2.523 2.699 0.509", "H 1.193 -1.528 1.868", "H 1.371 0.441 -1.384", "H -0.919 1.102 -1.712", "H -2.352 -0.663 1.534", "H -2.126 3.174 1.460", "H -0.999 -2.535 1.781", "H -2.488 -2.283 -1.402", "H 1.008 -1.571 -0.906", "H -0.432 -2.239 -1.327", "H 0.384 -2.722 0.032", "H -1.847 -0.872 -1.596", "H 0.590 1.097 -3.490", "H 0.829 2.355 -2.624"], "saddle 1": ["C -2.172 1.436 -0.027", "Si -1.255 -0.172 -0.052", "O -1.744 -1.407 0.948", "O -0.545 -0.624 -1.500", "O 0.192 0.191 0.763", "Si 1.022 -0.396 2.025", "O 0.015 -1.143 3.077", "O 1.851 0.768 2.815", "O 2.156 -1.421 1.414", "F -3.030 -0.919 -1.190", "F -5.058 0.161 -1.635", "O 1.637 2.247 -0.546", "O 3.375 -1.263 -1.042", "O 1.751 0.295 -2.222", "H -2.425 1.762 -1.047", "H -3.113 1.334 0.535", "H -1.566 2.219 0.451", "H -2.574 -1.823 0.670", "H 0.835 -0.102 -2.017", "H -0.791 -1.486 2.638", "H 1.356 1.427 3.325", "H 2.715 -1.919 2.031", "H -4.170 -0.295 -1.434", "H 1.057 1.729 0.052", "H 1.108 3.012 -0.822", "H -1.198 -0.878 -2.173", "H 3.403 -2.150 -1.434", "H 2.958 -1.377 -0.153", "H 1.776 1.147 -1.656", "H 2.438 -0.353 -1.793"], "intermediate 1": ["C -2.576 1.109 0.632", "Si -2.077 -0.248 -0.553", "O -1.575 -1.769 0.049", "O -2.105 0.012 -2.224", "O -0.332 0.245 -0.511", "Si 0.878 0.447 -1.565", "O 1.808 -0.922 -1.385", "O 0.334 0.602 -3.097", "O 1.795 1.762 -1.268", "F -3.703 -0.907 -0.650", "F 1.359 -1.703 2.529", "O 0.781 -2.622 0.341", "O 0.611 0.486 1.943", "O 2.721 1.975 1.343", "H -3.662 1.273 0.657", "H -2.253 0.842 1.653", "H -2.076 2.056 0.377", "H -2.297 -2.407 0.153", "H -2.943 -0.233 -2.642", "H 2.670 -0.993 -1.822", "H -0.632 0.397 -3.119", "H 2.211 1.857 -0.381", "H 3.580 1.572 1.554", "H 0.960 -0.501 2.243", "H 1.066 -2.287 1.288", "H -0.207 -2.317 0.224", "H 1.291 -2.068 -0.324", "H 0.196 0.395 1.023", "H 1.415 1.075 1.828", "H 2.762 2.875 1.705"], "saddle 2": ["C -2.484 1.286 0.430", "Si -1.983 -0.282 -0.447", "O -1.569 -1.654 0.455", "O -1.700 -0.287 -2.106", "O -0.152 0.203 -0.277", "Si 1.005 0.316 -1.438", "O 1.422 -1.190 -1.975", "O 0.514 1.272 -2.672", "O 2.376 0.899 -0.796", "F -3.588 -0.879 -0.670", "F 1.943 -1.951 2.090", "O 0.794 -2.827 0.220", "O 0.623 0.312 2.011", "O 2.284 2.371 1.531", "H -3.568 1.351 0.599", "H -1.973 1.365 1.402", "H -2.170 2.157 -0.167", "H -2.314 -2.258 0.597", "H -2.463 -0.556 -2.638", "H 0.933 -1.554 -2.729", "H -0.404 1.062 -2.931", "H 2.356 1.501 -0.016", "H 3.126 2.477 2.003", "H 1.173 -0.507 2.149", "H 1.444 -2.374 1.220", "H -0.128 -2.443 0.315", "H 1.146 -2.405 -0.597", "H 0.226 0.255 0.900", "H 1.248 1.085 2.022", "H 1.882 3.255 1.516"], "the products' complex": ["C -2.928 -0.690 -1.839", "Si -2.687 0.299 -0.312", "O -1.753 -0.534 0.747", "O -2.130 1.816 -0.543", "O 0.543 1.975 0.024", "Si 1.565 1.255 -1.031", "O 0.920 0.006 -1.840", "O 1.926 2.446 -2.084", "O 2.885 0.661 -0.236", "F -4.146 0.521 0.369", "F 1.741 -0.949 3.257", "O 2.441 -1.718 1.114", "O -0.076 0.812 2.359", "O 0.194 -2.124 -0.330", "H -3.317 -1.692 -1.597", "H -3.642 -0.193 -2.515", "H -1.971 -0.807 -2.369", "H -1.210 -0.045 1.422", "H -1.167 1.983 -0.406", "H 0.677 -0.826 -1.359", "H 2.428 2.235 -2.885", "H 3.404 1.263 0.322", "H -0.117 -2.958 -0.714", "H 0.582 0.210 2.782", "H 2.062 -1.307 2.315", "H 1.624 -2.001 0.626", "H 2.735 -0.909 0.631", "H 0.424 1.586 0.932", "H -0.417 1.384 3.064", "H -0.589 -1.697 0.096"]}, "run_times": ["search by a learned potential (OrbMol-v2) plus a model of solvation (30 atoms): 573 s on 32 vCPUs (Intel Xeon).", "convergence of saddles, with the descents to their ends, by B3LYP-D4 in C-PCM water, in PySCF, 6 runs (30 atoms): 873 to 3,917 s each on 16 vCPUs (AMD EPYC, Intel Xeon).", "relaxation of the lowest candidates by B3LYP-D4 in C-PCM water, in PySCF, 4 runs (30 atoms): 486 to 1,075 s each on 16 vCPUs (AMD EPYC, Intel Xeon).", "vibrations by B3LYP-D4 in C-PCM water, in PySCF, 6 runs (30 atoms): 744 to 1,329 s each on 32 vCPUs (AMD EPYC, Intel Xeon).", "def2-TZVPD single points in PySCF, in four functionals in SMD water, and in ωB97M-V also in C-PCM and a vacuum, 7 runs (30 atoms): 641 to 988 s each on 8 vCPUs (AMD EPYC, Intel Xeon).", "search by a learned potential (OrbMol-v2) plus a model of solvation, 2 runs (13 to 17 atoms): 159 to 170 s each on 16 vCPUs (AMD EPYC, Intel Xeon).", "relaxation of the lowest candidates by B3LYP-D4 in C-PCM water, in PySCF (17 atoms): 182 s on 8 vCPUs (AMD EPYC).", "vibrations by B3LYP-D4 in C-PCM water, in PySCF (17 atoms): 207 s on 16 vCPUs (AMD EPYC).", "relaxation of the lowest candidates by B3LYP-D4 in C-PCM water, in PySCF, 4 runs (2 to 13 atoms): 12 to 132 s each on 4 vCPUs (AMD EPYC).", "vibrations by B3LYP-D4 in C-PCM water, in PySCF, 4 runs (2 to 13 atoms): 7 to 175 s each on 4 vCPUs (AMD EPYC, Intel Xeon).", "search by a learned potential (OrbMol-v2) plus a model of solvation, 3 runs (2 to 10 atoms): 11 to 208 s each on 4 vCPUs (AMD EPYC).", "def2-TZVPD single points in PySCF, in four functionals in SMD water, and in ωB97M-V also in C-PCM and a vacuum, 5 runs (2 to 17 atoms): 11 to 350 s each on 4 vCPUs (AMD EPYC, Intel Xeon)."]}